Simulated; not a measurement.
{"formula": "RbBiGeS4", "space_group": "P2_1/c", "property": "relaxed structure and ground state", "method": {"name": "revPBE+D3", "program": "dft", "in_general": "The crystal is relaxed with density functional theory in a plane-wave PAW code, using revPBE+D3, with spin. That is revPBE, a GGA functional, with the D3(BJ) correction for dispersion forces. DFT starts from a learned potential's guess (PET-MAD or PET-OMat) where that lies near the starting structure, and from the starting structure too where the guess goes far. A few collinear magnetic orders are tried wherever a moment survives, and the relaxation keeps the starting symmetry unless such an order lowers it. All this is at 0 K, for perfectly ordered crystals, without zero-point energy, spin–orbit coupling or a Hubbard U.", "caveats": ["Spin–orbit coupling, which is left out, may narrow this gap. In our tests on 266 insulators with bismuth, pooled over methods from PBE and r²SCAN to hybrids and G₀W₀, it took 0.45 eV off the gap in the median, and up to 1.7."]}, "values": {"volume_Å3_per_atom": 26.42, "density_g_per_cm3": 4.45, "formation_energy_eV_per_atom": -0.723, "band_gap_eV": 1.8, "least_direct_gap_eV": 1.85, "magnetic_order": "none"}, "structure": {"cell": {"a": 6.491, "b": 6.699, "c": 18.028, "beta": 109.29}, "sites": [["Rb", "4e", 0.2213, 0.2564, 0.4665], ["Bi", "4e", 0.2629, 0.225, 0.2234], ["Ge", "4e", 0.2975, 0.7301, 0.8396], ["S", "4e", 0.0934, 0.7636, 0.4163], ["S", "4e", 0.0802, 0.6765, 0.7161], ["S", "4e", 0.4585, 0.5152, 0.1378], ["S", "4e", 0.4952, -0.0014, 0.1452]], "relaxed_in": "revPBE+D3", "starting_structure": "a measured one from the Crystallography Open Database", "before_relaxation": {"space_group": "P2_1/c", "cell": {"a": 6.586, "b": 6.856, "c": 17.981, "beta": 109.07}, "sites": [["Rb", "4e", 0.2097, 0.2431, 0.4646], ["Bi", "4e", 0.2653, 0.1829, 0.2193], ["Ge", "4e", 0.2988, 0.7263, 0.8437], ["S", "4e", 0.087, 0.7398, 0.4152], ["S", "4e", 0.0954, 0.6712, 0.719], ["S", "4e", 0.4796, 0.521, 0.1309], ["S", "4e", 0.4964, 0.0103, 0.1426]]}}, "measured": ["Measured at 153 K: a = 6.586 Å, b = 6.856 Å, c = 17.981 Å and β = 109.07° (Yao et al., Inorganic Chemistry, 2002; COD 4319064). The relaxed volume is 3.6% smaller. In the measured cell, the relaxed fractional coordinates put every atom within 0.30 Å of its measured place."], "notes_on_the_results": {"notes": ["Relaxed RbBiGeS₄: space group P2_1/c, 28 atoms in the primitive cell, 26.42 Å³ per atom, 4.45 g/cm³", "Neighbours: Rb has 8 S at 3.26 to 3.61 Å [1 more S at 4.25 Å]. Bi has 7 S at 2.81 to 3.01 Å. Ge has 4 S (1 at 2.21, 2 at 2.22 and 1 at 2.24 Å) [GeS₄ tetrahedron, angles 102 to 116°]. S1 has 1 Ge at 2.21 Å, 1 Bi at 2.81 Å (Ge–S–Bi 86°) and 3 Rb (1 at 3.39, 1 at 3.45 and 1 at 3.54 Å). S2 has 1 Ge at 2.24 Å, 2 Bi at 2.86 and 2.92 Å and 1 Rb at 3.26 Å. S3 and S4 have 1 Ge at 2.22 Å, 2 Bi at 2.82 to 3.01 Å and 2 Rb at 3.48 to 3.61 Å. The shortest Bi–Ge distance is 3.42 Å and Rb–Ge 3.85 Å.", "Formation energy: −0.723 eV per atom, from bcc Rb (space group Im-3m), rhombohedral Bi (space group R-3m), Ge (space group Fd-3m) and orthorhombic S₈ (space group Fddd).", "Magnetism: no moments survive from a start with parallel spins.", "Band gap (revPBE+D3): 1.80 eV, indirect, from a point near k = (0.06, 0.2, −0.11) to the zone-boundary point k = (0.5, 0, 0). The least direct gap is 1.85 eV, at the zone-boundary point k = (0.5, 0, 0). Spin–orbit coupling, which is left out, may narrow this gap. In our tests on 266 insulators with bismuth, pooled over methods from PBE and r²SCAN to hybrids and G₀W₀, it took 0.45 eV off the gap in the median, and up to 1.7. Here k is in the reciprocal axes of the conventional cell."]}, "run_times": {"this_calculation": ["revPBE+D3 single point (28 atoms, 12 k-points, spin-polarised): 29 s on 4 vCPUs (AMD EPYC).", "revPBE+D3 single point (28 atoms, 60 k-points): 16 s on 16 vCPUs (Intel Xeon).", "revPBE+D3 relaxation (28 atoms, 12 k-points, 8 steps): 21 s on 16 vCPUs (Intel Xeon).", "revPBE+D3 single point with band energies, 3 runs (28 atoms, 18 k-points): from 10 s (bands at 34 k-points) to 38 s (bands at 58 k-points) on 16 vCPUs, summing to 63 s.", "s-dftd3, D3 dispersion energies at several volumes (28 atoms): 2 s on 4 vCPUs (AMD EPYC).", "Together these used 29 vCPU-minutes."]}}